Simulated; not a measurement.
{"formula": "YPdGa", "space_group": "P-62m", "property": "plasma frequency and Fermi velocity", "method": {"name": "r²SCAN", "program": "The DFT code and BoltzTraP2 26.3.1", "known_error": "In our tests on 28 metals, its plasma frequencies missed the measured ones by 13% in the median and were mostly too high, most of all in the magnets Fe and FeSn, at 1.7 and 2.6 times the measured."}, "notes": ["BoltzTraP2 interpolated the bands from 273 irreducible k-points. The sums over the Fermi surface are at 300 K, without spin–orbit coupling. The plasma frequency is Drude's, unscreened. All electrons are taken to have one mean free path λ, which isn't calculated. Correlations that make electrons heavier are left out."], "caution": "The crystal's structure or ground state is in some doubt; see the notes after the results.", "values": {"plasma_frequency_eV": 4.13, "rms_fermi_velocity_1e5_m_per_s": 4.12, "resistivity_times_mean_free_path_1e-16_ohm_m2": 13.7, "lowest_plasma_frequency_eV": 3.51, "highest_plasma_frequency_eV": 5.14, "resistivity_times_mean_free_path_along_best_axis_1e-16_ohm_m2": 9.08, "resistivity_times_mean_free_path_along_worst_axis_1e-16_ohm_m2": 18.3}, "structure": {"cell": {"a": 7.302, "c": 3.815}, "sites": [["Y", "3f", 0.41, 0, 0], ["Pd", "1a", 0, 0, 0], ["Pd", "2d", "1/3", "2/3", 0.5], ["Ga", "3g", 0.749, 0, 0.5]], "relaxed_in": "r²SCAN", "starting_structure": "a calculated one from the Alexandria database"}, "ground_state": {"method": "r²SCAN", "program": "dft", "energy_above_hull_meV_per_atom": 29, "magnetic_order": "none"}, "notes_on_the_results": {"notes": ["The plasma frequency is 3.51 eV in the ab plane and 5.14 along c, with a root mean square of 4.13. On their own k-mesh, these sums have 0.75 states per eV and atom at the Fermi level.", "The resistivity times λ is 18.3 × 10⁻¹⁶ Ω m² in the ab plane and 9.08 along c, with a harmonic mean of 13.7.", "The remaining notes are on the crystal's structure and ground state.", "The crystal lies 29 meV per atom above another structure of this formula, one from the Materials Project in space group Pnma."]}, "run_times": {"this_property": ["r²SCAN single point with band energies, 2 runs (9 atoms, 360 k-points): 20 s (bands at 56 k-points) and 27 s (bands at 108 k-points) on 4 vCPUs (AMD EPYC).", "r²SCAN single point with band energies, 3 runs (9 atoms, 360 k-points): from 15 s (bands at 273 k-points) to 19 s (bands at 320 k-points) on 16 vCPUs, summing to 51 s.", "BoltzTraP2, band interpolation and Boltzmann transport, 3 runs (9 atoms, 6 bands): from 7 s (273 irreducible k-points) to 9 s (108 irreducible k-points) on 4 vCPUs (AMD EPYC), summing to 25 s.", "Together these used 18 vCPU-minutes."]}}